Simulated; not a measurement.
{"formula": "MgZrZn", "space_group": "P4mm", "property": "Bader charges", "method": {"name": "r²SCAN, with Bader's analysis of the density", "program": "our DFT code", "known_error": "In our tests on over 100 crystals, our DFT code's and VASP's mean charges of an element differed by 0.01 e in the median, and by about 0.3 e at most, in perchlorates, where our DFT code's match a calculation with all the electrons."}, "notes": ["Sites are numbered by element in the order of the structure's list, and are given only where an element's atoms differ by 0.05 e or more.", "A Bader charge is not an oxidation state: in a salt it's usually smaller, and in an alloy it also counts how the atoms share the space.", "Our own script averages the atoms' charges, and gives any maximum of the density on a bond between two like atoms of a non-metal or metalloid to those atoms.", "Electrons between the atoms, as in an electride, count as an atom's unless the density has a maximum there."], "caution": "The crystal's structure or ground state is in some doubt; see the notes after the results.", "structure": {"cell": {"a": 3.126, "c": 11.951}, "sites": [["Mg", "1a", 0, 0, 0], ["Mg", "1b", 0.5, 0.5, 0.1909], ["Zr", "1a", 0, 0, 0.3876], ["Zr", "1a", 0, 0, 0.7], ["Zn", "1b", 0.5, 0.5, 0.5402], ["Zn", "1b", 0.5, 0.5, 0.8555]], "relaxed_in": "r²SCAN", "starting_structure": "a calculated one from the Alexandria database"}, "values": {"mean_charges_e": {"Mg": 0.9, "Zr": 0.47, "Zn": -1.37}, "charges_of_unlike_sites_e": {"Mg1": 0.85, "Mg2": 0.95, "Zr1": -0.09, "Zr2": 1.03, "Zn1": -1.1, "Zn2": -1.65}, "mean_basin_volumes_Å3": {"Mg": 12.7, "Zr": 22.0, "Zn": 23.7}}, "ground_state": {"method": "r²SCAN", "program": "our DFT code", "energy_above_hull_meV_per_atom": 43, "magnetic_order": "antiferromagnetic", "kind_of_order_is_decided_in_this_method": false}, "notes_on_the_results": {"notes": ["The remaining notes are on the crystal's structure and ground state.", "The magnetic order is undecided, since the lowest states are too close to rank with confidence. Only some starts reach its moments, and DFT often gives such a metal moments that the real one lacks, so this one's may not be real."]}, "run_times": {"this_property": ["Our DFT code, r²SCAN single point with Bader charges (12 atoms, 484 k-points, spin-polarised): 48 s on 16 vCPUs (AMD EPYC)."]}}